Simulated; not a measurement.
{"step": "Mo(CH2CHCH2)Cp(CO)2* → Mo(CH2CHCH2)(CO)2* + (Cp)*", "covered_by": "O*, 20 in the cell, or 11.4 a nm²", "abbreviations": {"Cp": "cyclopentadienyl, C5H5"}, "face": "Mo(110)", "about": "Part of a network of reactions for the thermal atomic layer deposition of Mo on itself. The slab was cut from the crystal at rev-vdW-DF2's lattice (a = 3.149 Å), and is 6.7 Å thick, with its lowest 50% of atoms held. In rev-vdW-DF2's tests of this slab with Cl, CO and an adatom, a finer k-mesh than the energies' moved an energy of adsorption by up to 0.03 eV (1.5%), a wider cell (where the site was the same) by 0.02 eV (0.8%), and more held layers by 0.02 eV (0.9%), where the percentages are of those energies' mean size. ", "method": "Plane-wave PAW DFT in our DFT code. rev-vdW-DF2 made the structures and vibrations, from starts that learned potentials proposed, and r²SCAN+rVV10, optB88-vdW and RPBE are single points on those structures. optB88-vdW is close kin to rev-vdW-DF2, so their agreement shows little. RPBE has no dispersion, so it binds large fragments too weakly, to the slab and to each other. A star marks what is adsorbed. Energies are electronic, with no zero-point energy unless they say so. PET-MAD ran with D3 dispersion. The slab is Mo100, with its lowest 50 atoms held, in a cell of 1.75 nm² by 27.5 Å, with a dipole correction. Its k-mesh is 2×2 shifted for structures and 3×3 for energies, which are extrapolated from a Gaussian smearing of 0.2 eV. Each energy had a search for lower electronic states. rev-vdW-DF2's also tested for a magnet, and the other methods have spin only where it found one. In a bond or a structure the slab's atoms are marked (s) and the layer's (l), and z is from the slab's highest atom under the layer alone. Atoms count as bonded within 1.22 times the sum of their covalent radii plus 0.1 Å, and hollows of different stacking aren't told apart. Wavenumbers are with the slab held still, so by the reduced mass the stretch of a bond to one of its atoms is too low, by up to about half where that atom is much the lighter. The layer is held still too, so the stretch of a heavy atom's bond to one of its light atoms can be several times too low. The layer's copies are spectators, and whatever the equation names is added to them. Every structure has that same count, which stay whole on the slab but are arranged anew, and its energy is taken against the layer alone, as its own search arranged it, which needn't be the lowest way. What is added can squeeze the spectators into the rest of a small cell, which can cost more than on a wide face at this coverage. Only a metal atom that is added, bare or in a complex, may bond to spectators, and not if one of its ligands is their like. Any other bond to one counts as another species, and so as another step. Whether such a layer would form, or last at a process's temperature, isn't tested here. Each reactant and product is at its lowest found, in a cell of its own with the whole layer. But Mo(CH2CHCH2)Cp(CO)2* was sought by landing the free molecule, so a lower form may lie behind a barrier. A path may pass through such a form, and the values still count from the given one.", "the_layer_alone_in_rev-vdW-DF2": {"copies_by_their_bonds": {"O to 3 Mo": 16, "O to 4 Mo": 4}}, "search": "The learned potential PET-MAD began 64 scans, tried tops in 96 further arrangements of the spectators, and refined the lowest. DFT tried 4 of its lowest paths, and a lower one may exist. Moves between sites, of the spectators too, are taken to be faster than the step.", "known_errors": ["Against 15 barriers of small molecules on Ru, Rh, Ir and NiAl, derived from measurements (three are those of functionals that match molecular beams, one of them RPBE), the mean absolute error was 0.41 eV (46% of the mean size) in rev-vdW-DF2, 0.50 (55%) in r²SCAN+rVV10, 0.35 (39%) in optB88-vdW and 0.16 (18%) in RPBE. On average rev-vdW-DF2 put the 7 from the gas 0.56 eV (77%) too low, the 5 splittings on the surface 0.29 eV (31%) too low and the 3 recombinations 0.28 eV (22%) too high. In rev-vdW-DF2, 29 differences between them of over 0.2 eV (0.87 on average) were 58% off, and 86% had the right sign. So rev-vdW-DF2 missed our pass mark (0.2 eV and 25%, with differences under 50% off and 85% right in sign). RPBE met it. Trends between faces are barely tested. No measured case had a halogen, a precursor or a large ligand, or was on Mo or a silicide.", "In all 26 whole reactions that were checked against tabulated enthalpies (of metal halides, carbonyls and RuO₄), all four methods put the way from the gaseous precursor to the film too far uphill, by a mean 1.6 to 1.9 eV a molecule (47% to 57% of the mean size). Their spread doesn't show this error, and how it's shared among the steps is unknown.", "That check is of clean faces. Among spectators only two values were checked, water's binding among O on Ru and CO's barrier to burning among O on Rh (with 0.44 of a layer, against the measured 0.5), and the mean absolute error was 0.18 eV (20% of the mean size) in rev-vdW-DF2, 0.33 (37%) in r²SCAN+rVV10, 0.18 (21%) in optB88-vdW and 0.27 (30%) in RPBE. These are too few for a pass.", "A lower arrangement may exist. A fragment that is no step's reactant has seldom had such a start.", "Of 161 random states and tops on covered faces, a search twice as long from another seed found one lower by over 0.1 eV for 29 (18%), by 1.12 eV at most, and only a higher one for 25. It found one for 1 of the 2 that had none.", "In 14 random cases with no spin in the narrower cells, VASP's r²SCAN+rVV10 gave the saddles' heights over their two ends within 0.008 eV of this program's on average (1.0% of their mean size), and 0.04 eV at worst."], "outcome": "On the lowest proposed path DFT couldn't converge this step's saddle, so the barrier is only an estimate, which may be too high or too low. The top is no stationary point: DFT relaxed it with its reacting coordinates held where PET-MAD's path was highest, and with springs on any other bond within the adsorbate that was about to part. Its distances from the slab were held too, as a first relaxation slid away from that point or was otherwise unsound. ", "top_above_the_reactants_eV": {"clean": {"rev-vdW-DF2": 1.44, "r²SCAN+rVV10": 1.61, "optB88-vdW": 1.37, "RPBE": 1.63}}, "top_above_the_free_molecule_eV": {"clean": {"rev-vdW-DF2": -3.73, "r²SCAN+rVV10": -4.14, "optB88-vdW": -3.48, "RPBE": -0.7}}, "entrance": "PET-MAD pressed the molecule through the layer onto the slab and lifted it off in several ways, and DFT relaxed only the highest point of the lowest one or two, with the height of its centre held and springs that keep its bonds from stretching far, which can raise it. A point whose layer then moved by over 0.8 Å is passed over, so the easiest way in may be lower. It lay 2.3 Å from the slab, and at -1.12 eV against the free molecule in rev-vdW-DF2. So no clear barrier over the gas was seen, but the potential may hide one further in.", "in_rev-vdW-DF2": {"apart": {"Mo(CH2CHCH2)Cp(CO)2*": "Mo to 3 Mo; C to 2 Mo; C to 1 Mo; C to 3 Mo; C to 4 Mo; O to 2 Mo", "(Cp)*": "C to 1 Mo (×5)"}, "at_the_top": {"bonds_to_the_slab_Å": {"Mo1–Mo(s)": [2.6, 2.85, 3.13, 3.37], "C2–Mo(s)": [2.42, 2.45], "C5–Mo(s)": [2.2], "C7–Mo(s)": [2.38, 2.38, 2.65], "C22–Mo(s)": [2.09, 2.25, 2.68], "O23–Mo(s)": [2.15, 2.22]}, "own_bonds_Å": {"Mo1–C5": 2.22, "C2–C5": 1.47, "Mo1–H6": 2.01, "C5–H6": 1.15, "C5–C7": 1.47, "C10–C12": 1.46, "C12–C14": 1.37, "C14–C16": 1.46, "C10–C18": 1.41, "C16–C18": 1.4, "Mo1–C20": 2.01, "C20–O21": 1.16, "Mo1–C22": 2.01, "C22–O23": 1.33}, "bader_charge_e": -0.85, "bader_charges_e": {"Mo1": 1.22, "C2": -0.36, "C5": -0.36, "C7": -0.36, "C10": -0.01, "C12": -0.02, "C14": -0.02, "C16": -0.03, "C18": -0.04, "C20": 0.76, "O21": -1.07, "C22": -0.09, "O23": -1.06}, "work_function_eV": {"the_layer_alone": 6.07, "with_it": 5.44}, "moment_of_the_cell_μB": 0.96, "wavenumbers_cm-1": "36i 6i 33 44 64 80 94 106 110 144 194 204 231 262 276 285 299 316 348 377 406 434 442 455 481 490 502 514 581 640 661 683 714 785 793 796 857 885 906 906 963 987 994 1026 1046 1074 1118 1141 1146 1179 1184 1254 1257 1324 1340 1369 1403 1477 1921 2402 2872 2931 2937 2982 3114 3125 3136 3146 3153", "to_the_nearest_spectators_Å": ["Mo1–O(l) 2.03", "H3–O(l) 2.14", "H8–O(l) 2.38"], "structure_Å": "Mo1 0.00 0.00 2.17; C2 -0.09 2.83 2.00; H3 0.09 3.86 2.35; H4 -1.06 2.51 2.41; C5 1.06 1.95 2.27; H6 1.11 1.30 3.22; C7 2.37 2.44 1.83; H8 2.57 3.48 2.15; H9 3.18 1.80 2.22; C10 -4.97 -2.02 3.74; H11 -5.99 -1.65 3.66; C12 -4.57 -3.42 3.68; H13 -5.24 -4.25 3.52; C14 -3.21 -3.47 3.83; H15 -2.58 -4.36 3.81; C16 -2.73 -2.11 4.01; H17 -1.69 -1.84 4.21; C18 -3.81 -1.23 3.94; H19 -3.78 -0.15 4.03; C20 0.65 -0.95 3.81; O21 1.02 -1.56 4.73; C22 0.73 -1.67 1.31; O23 0.82 -2.96 1.59; Mo(s) -0.80 -0.89 -0.14; Mo(s) -1.86 1.65 -0.10; Mo(s) 2.01 -0.80 -0.09; Mo(s) 0.90 1.73 0.09; Mo(s) -0.14 4.23 -0.01; Mo(s) 3.59 1.73 -0.09; Mo(s) 2.56 4.29 -0.05; Mo(s) -0.53 -3.59 -0.05; Mo(s) 2.19 -3.59 0.06; O(l) -1.85 0.13 1.36; O(l) 1.25 5.22 1.17; O(l) 3.94 5.17 1.17"}}, "notes": ["On the clean face, the reactants are still whole on both sides of the saddle, so it only changes how they're bound. ", "In RPBE the reactant lies above the free molecule at this structure, so barriers and rates from that state mean little there."], "doubts": ["Some of these results are doubtful; see the notes after them."], "notes_on_the_results": {"doubts": ["On PET-MAD 19 of 112 starts of Mo(CH2CHCH2)Cp(CO)2* on the clean face broke up, so it may split as it lands. Its state is only the lowest that stayed whole."]}, "run_times": ["a search for a fragment's layers with the learned potential PET-MAD (137 atoms): 3,365 s on 16 vCPUs (AMD EPYC).", "anneals by molecular dynamics, and relaxations with a learned potential, and not DFT (120 atoms): 127 s on one shared H100.", "relaxations with a learned potential, and not DFT (120 atoms): 2 s on one shared H100.", "rev-vdW-DF2 relaxation of a slab in our DFT code, 5 runs (120 atoms): 97 to 247 s each on 16 vCPUs (AMD EPYC, Intel Xeon).", "rev-vdW-DF2 single point on a slab in our DFT code, with a search for lower electronic states, 2 runs (120 atoms): 64 to 420 s each on 16 vCPUs (AMD EPYC).", "a search for a fragment's poses with the learned potential PET-MAD (123 atoms): 1,533 s on 16 vCPUs (AMD EPYC).", "a search for a step's saddles with the learned potential PET-MAD, 2 runs (123 to 143 atoms): 3,701 to 8,525 s each on 16 vCPUs (AMD EPYC, Intel Xeon).", "a search for a fragment's poses among spectators with the learned potential PET-MAD (143 atoms): 2,046 s on 16 vCPUs (Intel Xeon).", "rev-vdW-DF2 search for a saddle and its ends in our DFT code, with the learned potential PET-MAD choosing the steps (143 atoms): 41,386 s on 16 vCPUs (Intel Xeon).", "a run of our DFT code that needed more memory (120 atoms): 266 s on 16 vCPUs (AMD EPYC).", "rev-vdW-DF2 single point on a slab in our DFT code, with a search for lower electronic states, 2 runs (120 to 143 atoms): 310 to 423 s each on 32 vCPUs (AMD EPYC).", "r²SCAN+rVV10 single point on a slab in our DFT code, with a search for lower electronic states (120 atoms): 423 s on 16 vCPUs (AMD EPYC).", "optB88-vdW single point on a slab in our DFT code, with a search for lower electronic states (120 atoms): 142 s on 16 vCPUs (AMD EPYC).", "RPBE single point on a slab in our DFT code, with a search for lower electronic states (120 atoms): 119 s on 16 vCPUs (AMD EPYC).", "rev-vdW-DF2 relaxation of a held top in our DFT code, with the learned potential PET-MAD choosing the steps (143 atoms): 1,009 s on 16 vCPUs (Intel Xeon).", "r²SCAN+rVV10 single point on a slab in our DFT code, with a search for lower electronic states (143 atoms): 1,265 s on 32 vCPUs (Intel Xeon).", "optB88-vdW single point on a slab in our DFT code, with a search for lower electronic states (143 atoms): 327 s on 32 vCPUs (AMD EPYC).", "RPBE single point on a slab in our DFT code, with a search for lower electronic states (143 atoms): 471 s on 32 vCPUs (AMD EPYC).", "rev-vdW-DF2 force constants of an adsorbate by finite differences in our DFT code, 4 runs (143 atoms): 4,385 to 7,333 s each on 16 vCPUs (Intel Xeon)."]}